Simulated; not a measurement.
{"formula": "MgCd2ZnSe4", "space_group": "I-4", "property": "surface energy and band edges", "of": {"face": "(0 0 1)", "terminations": ["Mg (out of MgCd), with 2 Se at 1.52 Å beneath it as cut", "Cd (out of MgCd), with 2 Se at 1.52 Å beneath it as cut"]}, "method": {"name": "r²SCAN+rVV10 on a slab, with HSE06 for the band edges that are marked so", "program": "dft", "known_error": "In our tests on ten faces, ionisation energies were on average 0.4 eV off in HSE06 and 0.8 in r²SCAN, and up to 1.1 and 1.7 too low (MgO), and seven faces' affinities 0.3 and 0.4 eV off on average, and up to 0.9 and 1.2; the surface energy is untested."}, "notes": ["Those differ slightly, which adds to the error of any difference between the runs, and can by itself fail a check.", "The band edges are the crystal's own, and leave out the face's states in the gap, which either side may hold.", "The cut shares one plane's atoms unevenly between the two sides, and a face that ends in a whole plane can have very different values.", "The cut breaks 5.7 Cd–Se (2.64 Å) and 5.7 Mg–Se (2.56 Å) bonds per nm², for the two new faces together.", "The slab's two sides differ, so its energy and stress are their means, and any pair of numbers is in the order of the terminations.", "The slab is bare and stoichiometric. A learned potential (PET-OMat) chose its cut and starting positions, from which r²SCAN+rVV10 relaxed it, with its middle held. A reconstruction may have been missed.", "The remaining notes are on the crystal's structure and ground state.", "The gap in r²SCAN+rVV10 is typically 20 to 30% too narrow, by our tests."], "caution": "Some of these results are doubtful; see the notes after them.", "structure": {"cell": {"a": 5.946, "c": 11.843}, "sites": [["Mg", "2a", 0, 0, 0], ["Cd", "2b", 0, 0, 0.5], ["Cd", "2c", 0, 0.5, 0.25], ["Zn", "2d", 0, 0.5, 0.75], ["Se", "8g", 0.2299, 0.2579, 0.8716]], "relaxed_in": "r²SCAN+rVV10", "starting_structure": "a calculated one from the Open Quantum Materials Database", "slab": {"atoms": 32, "thickness_A": 23.7, "surface_cell": {"a": 5.95, "b": 5.95, "gamma": 90.0}}}, "values": {"mean_surface_energy_J_per_m2": 0.75, "ionisation_energy_eV": [7.27, 5.78], "electron_affinity_eV": [5.54, 4.06], "ionisation_energy_hse06_eV": [7.58, 6.06], "electron_affinity_hse06_eV": [5.35, 3.83], "filled_surface_states_above_valence_top_eV": 0.61, "mean_tensile_surface_stress_averaged_over_directions_N_per_m": -0.4, "outer_atoms_move_out_from_slab_middle_A": [{"Mg": -2.35}, {"Cd": -1.27}]}, "ground_state": {"method": "r²SCAN+rVV10", "program": "dft", "energy_above_hull_meV_per_atom": 12, "magnetic_order": "none"}, "notes_on_the_results": {"notes": ["Relaxing moves Mg atoms by up to 2.3 Å, so the values are of a face that has rearranged, and may no longer end as it was cut.", "The surface stress isn't converged with thickness: a thinner slab gives -0.1 N/m.", "Another cut of this face gives 0.89 J/m², as the mean of its two sides."]}, "run_times": {"this_property": ["The learned potential PET-OMat, first guess at the structure, which DFT may not use (8 atoms): 8 s on 4 vCPUs (Intel Xeon).", "The learned potential PET-OMat, screening and relaxations of candidate slabs, 3 runs (at most 128 atoms): from 49 s (1 face) to 4.3 min (14 faces) on 16 vCPUs, summing to 6.5 min.", "r²SCAN+rVV10 single point, 13 runs: from 19 s (40 atoms, 3 k-points, cell with vacuum) to 6.6 min (64 atoms, 49 k-points, cell with vacuum) on 16 vCPUs, summing to 18 min.", "r²SCAN+rVV10 single point, 7 runs: from 7 s (8 atoms, 54 k-points) to 85 s (16 atoms, 45 k-points) on 4 vCPUs, summing to 4.6 min.", "r²SCAN+rVV10 relaxation in a fixed cell, 5 runs (cell with vacuum): from 18 s (24 atoms, 9 k-points, 5 steps) to 77 s (64 atoms, 3 k-points, 4 steps) on 16 vCPUs (AMD EPYC), summing to 3.5 min.", "r²SCAN+rVV10 relaxation in a fixed cell (40 atoms, 3 k-points, cell with vacuum, 4 steps): 72 s on 4 vCPUs (Intel Xeon 6975P-C).", "r²SCAN+rVV10 single point with band energies, 3 runs (cell with vacuum): from 61 s (32 atoms, 16 k-points, bands at 38 k-points) to 3.8 min (64 atoms, 8 k-points, bands at 22 k-points) on 16 vCPUs (AMD EPYC), summing to 6.0 min.", "r²SCAN+rVV10 single point with band energies, 2 runs (8 atoms, bands at 1 k-point): 7 s (32 k-points) and 9 s (4×4×4 k-mesh) on 4 vCPUs (AMD EPYC).", "HSE06 single point (8 atoms, 4×4×4 k-mesh): 19 s on 16 vCPUs (AMD EPYC).", "HSE06 single point, 4 runs (cell with vacuum): from 7.2 min (24 atoms, 9 k-points) to 1.7 h (48 atoms, 4 k-points) on 16 vCPUs, summing to 2.5 h.", "r²SCAN+rVV10 relaxation in a fixed cell, 2 runs (cell with vacuum): 4.2 min (48 atoms, 4 k-points, 4 steps) and 27 min (64 atoms, 9 k-points, 6 steps) on 16 vCPUs (AMD EPYC).", "r²SCAN+rVV10 single point, 3 runs (cell with vacuum): from 63 s (48 atoms, 4 k-points) to 8.1 min (64 atoms, 16 k-points) on 16 vCPUs (AMD EPYC), summing to 14 min.", "r²SCAN+rVV10 single point with band energies (64 atoms, 16 k-points, bands at 20 k-points, cell with vacuum): 20 min on 16 vCPUs (AMD EPYC).", "Together these used 67 vCPU-hours.", "These runs were for 4 cuts of its faces together."]}}